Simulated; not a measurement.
{"formula": "NiSbS", "space_group": "P2_13", "property": "vacancy", "of": {"defect": "Sb vacancy", "charge": 0}, "method": {"name": "r²SCAN supercell, relaxed in a fixed cell", "program": "dft", "known_error": "In 25 pure metals the vacancy's energy was 0.3 eV from the measured one on average and up to 1.1 eV off; no alloy or metallic compound was checked, and of magnetic compounds only two oxides, whose O vacancies were 0.3 and 0.9 eV too high."}, "notes": ["The values leave out spin–orbit coupling."], "values": {"formation_energy_with_its_atom_put_in_its_element_eV": null, "element_as": null, "change_of_net_moment_muB": null}, "structure": {"cell": {"a": 5.933}, "sites": [["Ni", "4a", 0.2669, 0.2669, 0.2669], ["Sb", "4a", 0.6227, 0.6227, 0.6227], ["S", "4a", 0.869, 0.869, 0.869]], "relaxed_in": "r²SCAN", "starting_structure": "a measured one from the Crystallography Open Database"}, "ground_state": {"method": "r²SCAN", "program": "dft", "energy_above_hull_meV_per_atom": 0, "magnetic_order": "none"}, "notes_on_the_results": {"notes": ["Its energy isn't settled. It changes the moments of atoms over 5.3 Å away by up to 0.4 μB, so either its own holes or electrons have settled far from it, or the whole supercell has turned magnetic. In a supercell of 48 atoms that repeats every 10.3 Å, the calculation gave 1.16 eV for the vacancy, against rhombohedral Sb (space group R-3m). The cell's net moment changed by 5.42 μB. A lone vacancy's energy in this crystal may be very different, so nothing here counts as a value. A learned potential (PET-OMat) gave DFT its first guess."]}, "run_times": {"this_property": ["The learned potential PET-OMat, relaxations of a supercell with a vacancy (47 atoms, 1 defect position): 28 s on 16 vCPUs (AMD EPYC).", "r²SCAN relaxation in a fixed cell, 3 runs (3×3×3 k-mesh): from 27 s (48 atoms, 5 steps) to 63 s (47 atoms, spin-polarised, 4 steps) on 16 vCPUs (AMD EPYC), summing to 2.0 min.", "r²SCAN single point, 6 runs (47 atoms, spin-polarised): from 48 s (3×3×3 k-mesh) to 8.4 min (6×6×6 k-mesh) on 16 vCPUs (AMD EPYC), summing to 16 min.", "r²SCAN single point, 2 runs (12 atoms): 10 s (108 k-points) and 24 s (864 k-points) on 4 vCPUs (AMD EPYC).", "Together these used 4.8 vCPU-hours.", "Its runs, timed or not, include those on the perfect crystal, but not any shared ones behind its element's energy."]}}